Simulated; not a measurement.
{"formula": "CaY5In6", "space_group": "Immm", "property": "plasma frequency and Fermi velocity", "method": {"name": "r²SCAN", "program": "The DFT code and BoltzTraP2 26.3.1", "known_error": "In our tests on 28 metals, its plasma frequencies missed the measured ones by 13% in the median and were mostly too high, most of all in the magnets Fe and FeSn, at 1.7 and 2.6 times the measured."}, "notes": ["BoltzTraP2 interpolated the bands from 2002 irreducible k-points. The sums over the Fermi surface are at 300 K, without spin–orbit coupling. The plasma frequency is Drude's, unscreened. All electrons are taken to have one mean free path λ, which isn't calculated. Correlations that make electrons heavier are left out."], "structure": {"cell": {"a": 5.312, "b": 7.552, "c": 15.962}, "sites": [["Ca", "2a", 0, 0, 0], ["Y", "2d", 0.5, 0, 0.5], ["Y", "4i", 0, 0, 0.3315], ["Y", "4j", 0.5, 0, 0.162], ["In", "4h", 0, 0.243, 0.5], ["In", "8l", 0, 0.2535, 0.168]], "relaxed_in": "r²SCAN", "starting_structure": "a calculated one from the Alexandria database"}, "values": {"plasma_frequency_eV": 3.46, "rms_fermi_velocity_1e5_m_per_s": 5.19, "resistivity_times_mean_free_path_1e-16_ohm_m2": 23.8, "lowest_plasma_frequency_eV": 3.38, "highest_plasma_frequency_eV": 3.56, "resistivity_times_mean_free_path_along_best_axis_1e-16_ohm_m2": 23.0, "resistivity_times_mean_free_path_along_worst_axis_1e-16_ohm_m2": 24.8}, "ground_state": {"method": "r²SCAN", "program": "dft", "energy_above_hull_meV_per_atom": 15, "magnetic_order": "none"}, "notes_on_the_results": {"notes": ["The plasma frequency is 3.56 eV along b, 3.44 along a and 3.38 along c, with a root mean square of 3.46. On their own k-mesh, these sums have 0.45 states per eV and atom at the Fermi level.", "The resistivity times λ is 23.0 × 10⁻¹⁶ Ω m² along a, 23.6 along b and 24.8 along c, with a harmonic mean of 23.8."]}, "run_times": {"this_property": ["r²SCAN single point with band energies, 9 runs (12 atoms, 144 k-points): from 10 s (bands at 48 k-points) to 90 s (bands at 2,002 k-points) on 16 vCPUs (AMD EPYC), summing to 5.2 min.", "BoltzTraP2, band interpolation and Boltzmann transport, 5 runs (12 atoms, 7 bands): from 4 s (48 irreducible k-points) to 25 s (2,002 irreducible k-points) on 4 vCPUs (AMD EPYC), summing to 48 s.", "Together these used 87 vCPU-minutes."]}}